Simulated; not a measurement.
{"formula": "Sr8PdGa2", "space_group": "C2/m", "property": "relaxed structure and formation energy", "method": {"name": "r²SCAN+rVV10", "program": "dft", "known_error": "On layered crystals in our tests, it missed measured formation enthalpies by 0.08 eV per atom and volumes by 1.9% on average. Its competing phases and elements may have used any of our builds. Put on one zero, their energies agreed within 0.13 meV per atom in nine of ten, but about one magnetic run in fifty ended in another state."}, "notes": ["A learned potential took the relaxation's first steps, and DFT finished it. No distortion of lower symmetry was looked for, except any that an order of spins or orbitals brings, so the crystal may be unstable against one.", "In our tests the cohesive energies of 22 transition metals missed by 0.4 eV per atom on average, and a compound carries its elements' errors in proportion.", "The states at the Fermi level are averaged over about 0.1 eV.", "A label such as Sr1 counts that element's sites, in the structure's order.", "Our list of phases has no other structure of this formula, so none was compared."], "caution": "Some of these results are doubtful; see the notes after them.", "values": {"formation_energy_eV_per_atom": -0.258, "energy_above_hull_meV_per_atom": 59, "cohesive_energy_eV_per_atom": 2.63, "band_gap_eV": 0.0, "states_at_fermi_level_per_eV_per_atom": 0.57, "unenhanced_sommerfeld_coefficient_mJ_per_K2_per_mol_of_atoms": 1.34, "density_g_per_cm3": 3.42, "volume_Å3_per_atom": 41.74, "magnetic_order": "antiferromagnetic", "kind_of_order_is_decided_in_this_method": true, "net_moment_μB_per_formula_unit": 0.0, "dimensions_of_bonding": 2, "is_polar": false, "nearest_neighbours_Å": {"Sr–Pd": 3.01, "Sr–Ga": 3.23}, "neighbours": {"Sr1": "2 Ga at 3.23 Å (85° apart) and 10 Sr at 4.10 to 4.36 Å", "Sr2": "1 Pd at 3.04 Å, 2 Ga at 3.30 Å and 3 Sr (1 at 3.96 and 2 at 4.07 Å)", "Sr3": "2 Ga at 3.27 Å (83° apart) and 4 Sr (1 at 3.96, 1 at 4.13 and 2 at 4.20 Å)", "Sr4": "2 Pd at 3.01 Å (93° apart), 1 Ga at 3.55 Å and 9 Sr at 4.07 to 4.36 Å", "Pd": "6 Sr (4 at 3.01 and 2 at 3.04 Å) [octahedron, angles 85 to 95°]", "Ga": "7 Sr at 3.23 to 3.55 Å"}, "lowest_mixture_of_other_formulas": [{"formula": "Sr6Pd", "space_group": "Pnma", "share_of_atoms": 0.587, "formation_energy_eV_per_atom": -0.204, "structure_is_from": "Alexandria"}, {"formula": "Sr8Ga7", "space_group": "P2_13", "share_of_atoms": 0.39, "formation_energy_eV_per_atom": -0.483, "structure_is_from": "the Materials Project"}, {"formula": "Sr7Pd3", "space_group": "Pnma", "share_of_atoms": 0.024, "formation_energy_eV_per_atom": -0.401, "structure_is_by_analogy": true}], "energy_above_that_mixture_meV_per_atom": 59}, "structure": {"cell": {"a": 24.313, "b": 4.359, "c": 8.666, "beta": 90.7}, "sites": [["Sr", "4i", 0.1124, 0, 0.524], ["Sr", "4i", 0.1249, 0, 0.0071], ["Sr", "4i", 0.257, 0, 0.2794], ["Sr", "4i", 0.4889, 0, 0.7624], ["Pd", "2a", 0, 0, 0], ["Ga", "4i", 0.3435, 0, 0.7193]], "relaxed_in": "r²SCAN+rVV10", "before_relaxation": {"source": "a calculated one from the Alexandria database", "space_group": "C2/m", "cell": {"a": 24.611, "b": 4.313, "c": 8.845, "beta": 91.08}, "sites": [["Sr", "4i", 0.1136, 0, 0.5215], ["Sr", "4i", 0.1242, 0, 0.0026], ["Sr", "4i", 0.2566, 0, 0.2763], ["Sr", "4i", 0.4893, 0, 0.7616], ["Pd", "2a", 0, 0, 0], ["Ga", "4i", 0.3432, 0, 0.7245]]}}, "notes_on_the_results": {"notes": ["The hull is built from a list of measured and predicted phases of these elements, in the same method. Most of those were relaxed by a learned potential and then loosely by DFT, which in a few left the potential's cell as it was. Unlike the crystal, the competing phases and elements weren't searched for opposed orders of spins that no one atom holds, which could lower some of them.", "The strongest bonds, judged by their lengths, form layers, and the shortest contact between those is Sr–Sr at 4.19 Å.", "The formation energy is relative to fcc Sr (ferromagnetic in r²SCAN+rVV10, unlike the real metal; the moments lower that metal by about 8 meV per Sr atom), fcc Pd (ferromagnetic in r²SCAN+rVV10, unlike the real metal; the moments lower that metal by about 10 meV per Pd atom) and α-Ga.", "Each spin is spread over several atoms or lies between them. The spin density's absolute value adds up to 2.62 μB per formula unit, and the moments within atomic spheres, without their signs, to 0.25. The state that counts as parallel spins has a net moment of 0.60 μB per formula unit, though part of that state's own spin density is opposed, so that its absolute value adds up to 2.54. DFT often gives a metal weak moments that the real one lacks, so this one's may not be real.", "The Sr–Sr contact of 4.19 Å isn't counted as a bond, but is at most 5% longer than the bonds in Sr metal, so the crystal's bonding may well be three-dimensional after all."]}, "run_times": {"relaxation_and_ground_state": ["The learned potential PET-MAD, first guess at the structure, which DFT may not use (11 atoms): 20 s on 4 vCPUs (AMD EPYC).", "r²SCAN+rVV10 single point, 9 runs: from 8 s (11 atoms, 80 k-points, light settings) to 83 s (22 atoms, 40 k-points, spin-polarised, light settings) on 16 vCPUs (AMD EPYC), summing to 5.9 min.", "r²SCAN+rVV10 relaxation, 5 runs (11 atoms): from 28 s (120 k-points, 7 steps) to 87 s (96 k-points, spin-polarised, 8 steps) on 16 vCPUs (AMD EPYC), summing to 4.8 min.", "r²SCAN+rVV10 single point, 14 runs (spin-polarised, light settings): from 44 s (11 atoms, 40 k-points) to 3.5 min (22 atoms, 20 k-points) on 4 vCPUs (Intel Xeon), summing to 27 min.", "r²SCAN+rVV10 single point, 6 runs (22 atoms, spin-polarised): from 2.8 min (135 k-points) to 64 min (120 k-points) on 16 vCPUs (Intel Xeon), summing to 86 min.", "r²SCAN+rVV10 single point (22 atoms, 18 k-points, spin-polarised, light settings): 7.2 min on 4 vCPUs (Intel Xeon).", "r²SCAN+rVV10 relaxation (22 atoms, 135 k-points, spin-polarised, 4 steps): 4.7 min on 16 vCPUs (Intel Xeon).", "r²SCAN+rVV10 single point with band energies (22 atoms, 135 k-points, bands at 88 k-points, spin-polarised): 5.6 min on 16 vCPUs (Intel Xeon).", "Together these used 31 vCPU-hours."]}}